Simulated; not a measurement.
{"formula": "HfRh2Pd", "space_group": "P4/mmm", "property": "optical response and colour of a metal", "method": {"name": "r²SCAN", "program": "dft", "known_error": "In our tests on 21 metals, its reflectance near 633 nm missed the measured one by 4 percentage points in the median, but by 19 to 28 in copper, TiN and AuAl₂, and in an earlier test by 38 in VN."}, "notes": ["The spectrum is that of independent particles, without local fields or spin–orbit coupling. The free electrons' damping isn't calculated, but taken as 0.1 eV. The transitions between bands are smeared by 0.1 eV, and their lifetimes, which would smooth peaks and dips, are left out.", "A reflectance is a flat surface's at normal incidence, and the colour is that of its mirror reflection in daylight. They and ε are means over polarisations. The film is free-standing and has that mean ε, and the sunlight is AM1.5G. The sphere is far smaller than the wavelength, and a value for a range is a mean over photon energy. The dip is the lowest clear local minimum from 390 to 750 nm, and its place is only rough.", "The lowest plasmon is taken as the first energy at which ε₁ rises through zero with an ε₂ under 2, or under 5 if that zero is sharp. The strongest peak of energy loss can lie far higher. Over 8 eV ε₁ often grazes zero, so the plasmon can be many eV wide, and another zero could have counted. Its energy hasn't been tested against measurement."], "values": {"unscreened_plasma_energy_of_free_electrons_eV": 5.44, "least_unscreened_plasma_energy_over_polarisations_eV": 5.23, "polarisation_of_plasmon_and_onset": "none, as they are those of the mean ε", "lowest_plasmon_eV": 10.06, "interband_onset_eV": null, "reflectance_percent": {"450 nm": 57, "550 nm": 45, "633 nm": 44, "650 nm": 46}, "permittivity_at_633_nm": {"ε1": 4.1, "ε2": 14}, "dip_in_reflectance": {"wavelength_nm": 600, "reflectance_percent": 41}, "interband_ε2": {"0.5 eV": 33, "0.75 eV": 40, "1 eV": 36, "1.25 eV": 32, "1.5 eV": 21, "2 eV": 13, "3 eV": 25, "5 eV": 10}, "colour_CIELAB": {"L*": 73, "a*": 1, "b*": -12, "C*": 12}, "sunlight_absorbed_by_an_opaque_piece_percent": 42, "daylight_through_a_10_nm_film_percent": 26, "width_of_hyperbolic_range_eV": 0.0, "absorption_of_a_small_sphere_in_water_um2_per_um3": {"400 to 700 nm": 9.3, "700 to 1350 nm": 5.6}, "mean_interband_ε2_from_800_to_2500_nm": 34}, "structure": {"cell": {"a": 3.977, "c": 3.854}, "sites": [["Hf", "1a", 0, 0, 0], ["Rh", "2e", 0, 0.5, 0.5], ["Pd", "1c", 0.5, 0.5, 0]], "relaxed_in": "r²SCAN", "starting_structure": "a calculated one from the Alexandria database"}, "ground_state": {"method": "r²SCAN", "program": "dft", "energy_above_hull_meV_per_atom": 41, "magnetic_order": "none"}, "notes_on_the_results": {"notes": ["The free electrons' plasma energy is 5.44 eV (5.5 across c and 5.2 along c). The mean ε₁ first rises through zero at 1.74 eV, but with an ε₂ of 18 that is too damped to count as a plasmon. The lowest zero that is sharp, or has little loss, is the plasmon at 10.06 eV.", "Up to 8 eV, the mean ε₂ of the transitions between bands has local peaks of 40 at 0.8 eV and 30 at 2.8 eV. It is already over 1 at 0.3 eV, the lowest energy that is looked at, so no onset is given. A clear window, in which it stays under 1 just above the plasmon, is looked for only where the plasmon lies under 5 eV.", "At 633 nm, depending on the polarisation, it reflects 45% across c and 41% along c, a contrast of 4 points.", "Between 0.5 and 5 eV, a small sphere of it in water absorbs with its most prominent peak at 1.93 eV, where its cross-section for each volume is 12 μm² per μm³ and ε is 0.96 + 14i for the polarisation that absorbs most. By 5 eV that cross-section has risen further, to 44. The sphere's plasmon needs ε₁ near −3.5 and a small ε₂.", "From 1.67 eV to 1.89 eV, ε₁ is negative for one polarisation and positive for another, and that is the widest of several such stretches. But to count as hyperbolic it has to be larger in size than ε₂ in both, and no such range is 0.05 eV wide. Within that stretch it comes nearest at 1.71 eV, where ε is −1.8 + 19i across c and 1.8 + 16i along c."]}, "run_times": {"this_property": ["r²SCAN single point with independent-particle optics (4 atoms, 972 k-points, 80 bands, k·p interpolation between the k-points): 51 s on 4 vCPUs (AMD EPYC)."]}}